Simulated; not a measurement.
{"formula": "YAu3Al2", "space_group": "Cmmm", "property": "electric field gradients and quadrupole couplings", "method": {"name": "r²SCAN", "program": "dft", "known_error": "These runs use's own PAW data, which differ from the ground state's."}, "notes": ["The gradients are for atoms at rest. Vzz is the tensor's principal value of largest size. A coupling is the size of eQVzz/h, for the isotope's tabulated quadrupole moment Q (Stone, IAEA, INDC(NDS)-0833, 2021). A site's number counts its element's sites in the structure's order.", "Spin–orbit coupling is left out, which can move the gradients at and beside Au. In our tests it moved some heavy elements' by next to nothing, and Bi's in Bi₂Se₃ by over half."], "caution": "Some of these results are doubtful; see the notes after them.", "values": {"sites": {"Y": {"Vzz_1e21_V_per_m2": 5.71, "asymmetry": 0.74}, "Au1": {"Vzz_1e21_V_per_m2": -12.0, "asymmetry": 0.53, "Vzz_axis": "along c", "isotope": "197Au", "quadrupole_coupling_size_MHz": 159, "highest_NQR_line_MHz": 83.0}, "Au2": {"Vzz_1e21_V_per_m2": -10.8, "asymmetry": 0.04, "Vzz_axis": "along c", "isotope": "197Au", "quadrupole_coupling_size_MHz": 142, "highest_NQR_line_MHz": 71.2}, "Al": {"Vzz_1e21_V_per_m2": 0.53, "asymmetry": 0.92, "isotope": "27Al", "quadrupole_coupling_size_MHz": 1.89, "highest_NQR_line_MHz": 0.508}}}, "structure": {"cell": {"a": 5.344, "b": 9.527, "c": 4.428}, "sites": [["Y", "2a", 0, 0, 0], ["Au", "2c", 0.5, 0, 0.5], ["Au", "4i", 0, 0.3174, 0], ["Al", "4f", 0.25, 0.25, 0.5]], "relaxed_in": "r²SCAN", "starting_structure": "a guess, made by putting other elements into a known structure and scaling its cell"}, "ground_state": {"method": "r²SCAN", "program": "dft", "energy_above_hull_meV_per_atom": 43, "magnetic_order": "none"}, "notes_on_the_results": {"notes": ["By Löwdin's projections in the DFT code, Au1's d orbitals hold 9.63 electrons, and dxy + dx²−y² − (dxz + dyz)/2 − dz² is −0.05, with z along the axis of Vzz; Au2's d orbitals hold 9.60 electrons, and dxy + dx²−y² − (dxz + dyz)/2 − dz² is +0.05, with z along the axis of Vzz. These counts move charge from anions to cations, so they compare only between sites with like neighbours, and to about 0.03 electron. A positive imbalance makes Vzz more positive, but uneven p orbitals, which aren't counted, often outweigh it.", "The gradient at Au1 and Au2 is less sure than the known error says. Those of linear gold(I) were 11 to 38% too small, and those of square-planar gold(III) up to 1.9 mm/s off, most of all where the measured one is near zero.", "At Y and Al, a coarser mesh of k-points may change the gradient by up to a quarter, or by 0.04 × 10²¹ V/m² where it is small.", "Where the asymmetry is near 1, Vzz's sign and axis say little."]}, "run_times": {"this_property": ["r²SCAN single point with electric field gradients (6 atoms, 3,510 k-points): 46 s on 4 vCPUs (Intel Xeon).", "r²SCAN single point with electric field gradients on a coarser k-mesh as a check (6 atoms, 1,728 k-points): 38 s on 4 vCPUs (Intel Xeon).", "r²SCAN single point (6 atoms, 891 k-points): 22 s on 4 vCPUs (AMD EPYC).", "Together these used 7.1 vCPU-minutes."]}}